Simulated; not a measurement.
{"formula": "PbO2", "space_group": "Pnma", "property": "surface energy and work function", "of": {"face": "(0 0 1)", "termination": "half a plane of O, with Pb at 1.31 Å, half a plane of O at 1.56 Å, 2 O at 2.78 Å, Pb at 3.00 Å, Pb at 4.12 Å, 2 O at 4.34 Å and 2 O at 5.59 Å beneath it as cut"}, "method": {"name": "r²SCAN on a slab", "program": "dft", "known_error": "In our r²SCAN tests, work functions were 0.2 eV too low on average and up to 0.7 (37 faces of 16 crystals), and five elements' mean surface energies within 21% of measurement; compounds' are untested."}, "notes": ["The surface stress is rough: in our test on one face of a metal, it went from 0.8 to 1.9 N/m with the mesh and the thickness.", "The cut isn't flat, but goes round some atoms.", "The cut breaks 14.1 Pb–O (2.21 to 2.29 Å) bonds per nm², for the two new faces together.", "The slab is bare and stoichiometric. A learned potential (PET-OMat) chose its cut and starting positions, from which r²SCAN relaxed it. A reconstruction may have been missed, and no other thickness was tried.", "The values leave out spin–orbit coupling."], "caution": "Some of these results are doubtful; see the notes after them.", "structure": {"cell": {"a": 8.089, "b": 3.512, "c": 5.632}, "sites": [["Pb", "4c", 0.1642, 0.25, 0.1501], ["O", "4c", 0.3641, 0.25, 0.8819], ["O", "4c", 0.39, 0.25, 0.3957]], "relaxed_in": "r²SCAN", "starting_structure": "a calculated one from the Materials Project", "slab": {"atoms": 24, "thickness_A": 11.3, "surface_cell": {"a": 3.51, "b": 8.09, "gamma": 90.0}}}, "values": {"surface_energy_J_per_m2": 0.59, "work_function_eV": null, "tensile_surface_stress_averaged_over_directions_N_per_m": 1.0, "outer_atoms_move_out_from_slab_middle_A": {"O": -0.13}}, "ground_state": {"method": "r²SCAN", "program": "dft", "energy_above_hull_meV_per_atom": 65, "magnetic_order": "none"}, "notes_on_the_results": {"notes": ["The crystal has next to no gap, but the slab has one of 0.54 eV, and its Fermi level is taken at the middle of that. So its levels are unreliable, and aren't given as values.", "The remaining notes are on the crystal's structure and ground state.", "The crystal lies 65 meV per atom above another structure of this formula, a measured one (COD 9014175) in space group P4_2/mnm.", "The ground state's bands, in r²SCAN, touch or overlap only slightly, and that functional can close a real gap."]}, "run_times": {"this_property": ["The learned potential PET-OMat, first guess at the structure, which DFT may not use (12 atoms): 18 s on 4 vCPUs (AMD EPYC).", "The learned potential PET-OMat, screening and relaxations of candidate slabs, 3 runs (at most 112 atoms): from 24 s (1 face) to 5.3 min (14 faces) on 16 vCPUs, summing to 6.3 min.", "r²SCAN relaxation in a fixed cell (36 atoms, 44 k-points, cell with vacuum, 4 steps): 4 s on one H100 GPU.", "r²SCAN relaxation in a fixed cell, 2 runs (24 atoms, cell with vacuum): 25 s (77 k-points, 5 steps) and 39 s (55 k-points, 6 steps) on 16 vCPUs (AMD EPYC).", "r²SCAN single point, 4 runs: from 67 s (12 atoms, 1,344 k-points) to 2.5 min (36 atoms, 96 k-points, cell with vacuum) on 4 vCPUs (Intel Xeon), summing to 6.2 min.", "r²SCAN single point, 2 runs (24 atoms, cell with vacuum): 29 s (160 k-points) and 42 s (112 k-points) on 16 vCPUs (AMD EPYC).", "r²SCAN single point with band energies (36 atoms, 96 k-points, bands at 23 k-points, cell with vacuum): 3.1 min on 4 vCPUs (Intel Xeon 6975P-C).", "r²SCAN single point with band energies (24 atoms, 112 k-points, bands at 28 k-points, cell with vacuum): 28 s on 16 vCPUs (AMD EPYC).", "Together these used 3.0 vCPU-hours and 4 s of an H100.", "These runs were for 3 cuts of its faces together."]}}